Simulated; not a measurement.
{"formula": "C12H12N2O2", "space_group": "P2_1/c", "property": "Bader charges", "method": {"name": "r²SCAN+rVV10, with Bader's analysis of the density", "program": "our DFT code", "known_error": "In our tests on over 100 crystals, our DFT code's and VASP's mean charges of an element differed by 0.01 e in the median, and by about 0.3 e at most, in perchlorates, where our DFT code's match a calculation with all the electrons."}, "notes": ["Sites are numbered by element in the order of the structure's list, and are given only where an element's atoms differ by 0.05 e or more.", "A Bader charge is not an oxidation state: in a salt it's usually smaller, and in an alloy it also counts how the atoms share the space.", "Our own script averages the atoms' charges, and gives any maximum of the density on a bond between two like atoms of a non-metal or metalloid to those atoms.", "The remaining notes are on the crystal's structure and ground state.", "In a crystal of molecules, the gap in r²SCAN+rVV10 was typically 35 to 45% narrower than by G₀W₀ in our tests."], "structure": {"cell": {"a": 5.344, "b": 7.572, "c": 11.681, "beta": 89.74}, "sites": [["C", "4e", 0.0268, 0.0264, 0.2275], ["C", "4e", 0.0928, 0.002, 0.341], ["C", "4e", 0.1381, 0.0062, 0.0161], ["C", "4e", 0.1852, 0.5339, 0.641], ["C", "4e", 0.3165, 0.5831, 0.8654], ["C", "4e", 0.4624, 0.6419, 0.7747], ["H", "4e", -0.0272, 0.0505, 0.4089], ["H", "4e", 0.1452, 0.5938, 0.2938], ["H", "4e", 0.2441, 0.5914, 0.4663], ["H", "4e", 0.3685, 0.1673, 0.9368], ["H", "4e", 0.3779, 0.606, 0.9524], ["H", "4e", 0.3632, 0.2109, 0.7097], ["O", "4e", 0.2274, 0.1792, 0.9923], ["N", "4e", 0.3995, 0.6181, 0.6649]], "relaxed_in": "r²SCAN+rVV10", "starting_structure": "a measured one from the Crystallography Open Database"}, "values": {"mean_charges_e": {"C": 0.26, "H": 0.16, "O": -1.18, "N": -1.33}, "charges_of_unlike_sites_e": {"C1": -0.03, "C2": -0.02, "C3": 0.56, "C4": 0.55, "C5": -0.03, "C6": 0.52, "H1": 0.08, "H2": 0.07, "H3": 0.03, "H4": 0.62, "H5": 0.07, "H6": 0.09}, "mean_basin_volumes_Å3": {"C": 9.3, "H": 5.2, "O": 16.2, "N": 15.0}}, "ground_state": {"method": "r²SCAN+rVV10", "program": "our DFT code", "energy_above_hull_meV_per_atom": 209, "magnetic_order": "none"}, "notes_on_the_results": {"notes": ["The remaining notes are on the crystal's structure and ground state.", "Its volume ends 7% smaller and its cell's b ends 7% shorter than in the measured structure from which it began. The calculation leaves out thermal and zero-point expansion."]}, "run_times": {"this_property": ["Our DFT code, r²SCAN+rVV10 single point with Bader charges (56 atoms, 105 k-points): 28 s on 16 vCPUs (AMD EPYC)."]}}